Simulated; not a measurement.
{"material": "amorphous Hf₆₇La₂₃Ba₁₀ oxide", "family": "amorphous high-κ oxides", "design": {"base": "Hf", "second": "Ba", "second_percent": 10, "third": "La", "third_percent": 23, "fourth": null, "fourth_percent": 0, "nitrogen": 0}, "nominal_atomic_percent": {"Ba": 3.59, "Hf": 24.06, "La": 8.26, "O": 64.09}, "method": "One cell of this glass, which learned potentials quenched from the melt and DFT then relaxed. One cell's values scatter about the glass's. Springs kept the hot anions from pairing. So fast a quench leaves more disorder than a real glass has, and the composition may really crystallise or unmix. VASP then calculated the cells in r²SCAN+rVV10 at one k-point, without spin. A cell counts as relaxed if no force is over 0.15 eV/Å. A learned potential proposes how the ions follow a strain or a field, and directions in which it slides are pinned. That can leave one cell's modulus a fifth too high. The moduli are Voigt's averages, an upper bound. Neighbours are counted within 1.32 times the cation's usual distance to its three nearest anions, and their means are over the cations. The mean bond length averages each kind of bond's median. The formation energy is from the elements' crystals and molecules, whose runs had their own cutoff and k-meshes, with no correction. The electrons' responses are plain r²SCAN's. The spectrum is of independent electrons on a finer mesh, with the empty bands raised by HSE06's shift. Tauc's line is fitted where α is 30,000 to 200,000 per cm, and no gap is given where it ends well below the cells' lowest transitions. The index is at 633 nm, from ε∞ in a finite field, with that spectrum's dispersion.", "check_against_measurements": {"summary": "Against measurements on dense films and bulk glasses of oxides and oxynitrides, this method's mean error, and its root-mean-square error in a change, were: density 1% low and 5% (45 cases); Young's modulus 18% low and 21% (29 cases); index 1% high and 3% (34 cases); dielectric constant κ 3% low and 37% (76 cases); Tauc gap 13% low and 23% (31 cases, and 1 with no value). Over amorphous materials of all sorts, they were 1% high and 2% for 50 bond lengths, and 1% high and 13% for 53 coordination numbers. No formation energy or thermal conductivity was compared.", "properties": {"density": {"bar": "met", "least_change_taken_as_resolved": "12%"}, "Young's modulus": {"bar": "missed, with an error in a change of 21% (23% among films), against a bar of 11% and 64% for predicting no change", "least_change_taken_as_resolved": "26%"}, "refractive index": {"bar": "missed, with an error in a change of 4.1% among films, against a bar of 3.5% and 19% for predicting no change", "least_change_taken_as_resolved": "7%"}, "dielectric constant κ": {"bar": "missed, with an error in a change of 37% (45% among films), against a bar of 15% and 90% for predicting no change", "least_change_taken_as_resolved": "57%"}, "Tauc gap": {"bar": "missed, with an error in a change of 23%, against a bar of 9% and 39% for predicting no change", "least_change_taken_as_resolved": "26%"}, "mean bond length": {"bar": "missed, with an error in a change of 2.7% among films, against a bar of 2% and 22% for predicting no change", "least_change_taken_as_resolved": "4%"}, "mean coordination number": {"bar": "missed, with an error in a change of 13% (15% among films), against a bar of 10% and 69% for predicting no change", "least_change_taken_as_resolved": "17%"}}}, "atoms_in_the_cell": {"Ba": 3, "Hf": 24, "La": 8, "O": 63}, "density_g_per_cm3": 8.272, "youngs_modulus_gpa": 131.276, "mean_coordination": 6.686, "mean_bond_length_angstrom": 2.277, "formation_energy_ev_per_atom": -3.756, "static_dielectric_constant": 22.303, "refractive_index": 2.048, "tauc_gap_ev": 5.575, "bulk_modulus_gpa": 118.763, "shear_modulus_gpa": 49.886, "electronic_dielectric_constant": 4.08, "hse06_gap_between_levels_at_gamma_ev": 5.284, "failures": [], "structure_from_the_learned_potential": {"cubic_cell_side_angstrom": 11.121, "positions_angstrom": {"Ba": [[4.644, 10.038, 0.882], [5.683, 7.629, 5.555], [8.31, 9.05, 10.662]], "Hf": [[8.504, 10.036, 3.33], [5.216, 3.757, 5.845], [1.713, 2.896, 5.57], [0.466, 0.13, 7.32], [0.06, 6.895, 9.013], [2.423, 1.665, 2.37], [9.154, 4.9, 6.125], [9.404, 1.729, 9.032], [4.543, 3.355, 0.08], [2.183, 1.618, 9.484], [3.723, 0.312, 6.024], [5.436, 9.1, 8.803], [5.725, 0.643, 3.684], [9.205, 7.074, 3.126], [2.267, 8.965, 8.219], [10.389, 4.009, 3.045], [7.025, 4.375, 3.241], [6.011, 6.305, 0.535], [5.652, 1.247, 8.973], [1.383, 4.57, 0.211], [2.454, 7.614, 0.298], [9.282, 4.819, 0.265], [1.03, 6.152, 5.83], [10.811, 0.963, 3.826]], "La": [[3.514, 5.388, 3.041], [0.286, 10.494, 0.511], [3.418, 5.409, 8.339], [7.929, 1.637, 1.034], [1.414, 9.007, 4.0], [8.152, 1.579, 5.989], [7.045, 4.467, 8.628], [9.109, 8.467, 6.815]], "O": [[5.501, 4.478, 1.6], [3.448, 8.836, 9.997], [4.297, 1.074, 2.207], [5.029, 5.045, 10.212], [4.676, 10.946, 7.825], [2.63, 3.598, 9.989], [1.713, 1.18, 0.366], [3.426, 3.795, 4.831], [7.371, 11.003, 4.705], [8.841, 3.184, 10.304], [6.257, 2.515, 10.642], [10.214, 10.316, 4.591], [1.843, 8.941, 1.653], [2.908, 3.502, 1.465], [9.176, 3.428, 7.433], [7.906, 6.128, 6.89], [6.957, 8.871, 7.621], [8.11, 8.297, 4.368], [2.173, 10.121, 6.357], [1.708, 10.817, 9.008], [9.468, 2.475, 3.989], [0.942, 2.731, 3.43], [6.623, 2.388, 3.094], [0.167, 1.469, 5.768], [5.357, 1.625, 5.494], [9.604, 0.355, 2.256], [2.435, 1.683, 7.201], [8.527, 3.772, 1.859], [9.419, 8.722, 1.982], [9.407, 0.411, 10.547], [4.518, 10.305, 4.533], [4.078, 8.215, 7.574], [7.244, 3.728, 5.469], [5.259, 5.397, 7.006], [9.438, 7.704, 9.017], [7.33, 6.389, 2.153], [6.879, 10.711, 2.177], [2.043, 6.141, 10.079], [1.149, 0.079, 2.714], [0.109, 4.527, 4.953], [1.687, 7.075, 7.642], [4.047, 1.46, 10.245], [9.584, 0.237, 7.533], [10.831, 5.253, 10.152], [0.838, 8.412, 10.17], [1.867, 4.538, 6.805], [11.025, 3.547, 1.109], [5.137, 2.997, 7.864], [2.698, 1.308, 4.536], [4.274, 7.164, 1.275], [0.264, 1.807, 8.766], [7.703, 5.704, 10.582], [6.192, 10.656, 9.989], [8.828, 5.206, 4.071], [1.812, 6.002, 1.505], [10.847, 7.339, 4.469], [10.183, 5.822, 1.878], [5.529, 5.248, 4.255], [2.485, 6.987, 4.674], [10.503, 6.217, 7.046], [7.469, 1.675, 8.285], [6.035, 7.915, 10.399], [0.174, 9.216, 7.527]]}}, "structure_relaxed_by_dft": {"cubic_cell_side_angstrom": 11.101, "positions_angstrom": {"Ba": [[4.63, 10.012, 0.89], [5.669, 7.607, 5.54], [8.296, 9.038, 10.635]], "Hf": [[8.478, 10.014, 3.323], [5.207, 3.753, 5.819], [1.695, 2.901, 5.551], [0.46, 0.129, 7.31], [0.066, 6.88, 8.987], [2.412, 1.671, 2.351], [9.158, 4.87, 6.113], [9.387, 1.735, 8.999], [4.522, 3.338, 0.098], [2.186, 1.612, 9.447], [3.712, 0.332, 6.008], [5.422, 9.089, 8.794], [5.709, 0.647, 3.664], [9.203, 7.063, 3.121], [2.278, 8.956, 8.187], [10.364, 3.997, 3.036], [7.025, 4.365, 3.229], [6.002, 6.284, 0.527], [5.632, 1.246, 8.964], [1.375, 4.564, 0.21], [2.441, 7.596, 0.299], [9.258, 4.811, 0.262], [1.042, 6.147, 5.823], [10.78, 0.961, 3.821]], "La": [[3.522, 5.404, 3.029], [0.283, 10.471, 0.52], [3.429, 5.382, 8.33], [7.913, 1.62, 1.011], [1.438, 9.002, 4.0], [8.118, 1.561, 5.971], [7.035, 4.44, 8.61], [9.094, 8.457, 6.794]], "O": [[5.499, 4.459, 1.606], [3.443, 8.804, 9.971], [4.301, 1.113, 2.171], [5.014, 5.034, 10.206], [4.649, 10.925, 7.817], [2.63, 3.583, 9.976], [1.714, 1.182, 0.369], [3.413, 3.792, 4.809], [7.338, 10.97, 4.694], [8.82, 3.181, 10.283], [6.24, 2.511, 10.617], [10.164, 10.3, 4.604], [1.879, 8.941, 1.665], [2.884, 3.517, 1.473], [9.197, 3.408, 7.431], [7.904, 6.085, 6.896], [6.947, 8.859, 7.614], [8.086, 8.269, 4.352], [2.164, 10.109, 6.334], [1.708, 10.79, 8.995], [9.438, 2.481, 4.014], [0.923, 2.718, 3.415], [6.619, 2.382, 3.114], [0.18, 1.452, 5.756], [5.347, 1.622, 5.489], [9.568, 0.37, 2.264], [2.428, 1.67, 7.188], [8.51, 3.757, 1.856], [9.427, 8.718, 1.977], [9.388, 0.418, 10.529], [4.469, 10.298, 4.495], [4.084, 8.208, 7.541], [7.246, 3.727, 5.492], [5.255, 5.386, 6.987], [9.42, 7.686, 9.001], [7.334, 6.373, 2.139], [6.853, 10.684, 2.169], [2.033, 6.125, 10.058], [1.146, 0.08, 2.724], [0.123, 4.517, 4.941], [1.7, 7.064, 7.621], [4.035, 1.445, 10.235], [9.551, 0.229, 7.512], [10.808, 5.251, 10.14], [0.821, 8.39, 10.19], [1.876, 4.527, 6.795], [10.996, 3.536, 1.104], [5.092, 2.995, 7.851], [2.698, 1.327, 4.518], [4.267, 7.15, 1.279], [0.265, 1.797, 8.744], [7.686, 5.702, 10.547], [6.188, 10.648, 9.977], [8.823, 5.201, 4.064], [1.791, 6.001, 1.509], [10.839, 7.325, 4.474], [10.167, 5.808, 1.869], [5.531, 5.234, 4.251], [2.505, 6.973, 4.659], [10.493, 6.203, 7.033], [7.446, 1.699, 8.269], [6.022, 7.915, 10.401], [0.184, 9.19, 7.525]]}}, "run_times": ["melt and quench on the learned potential PET-MAD-S 1.6 (with VASP's single points, to correct its pressure), 6 runs (97 to 100 atoms): 8,253 to 9,124 s each on 4 vCPUs (AMD EPYC).", "r²SCAN+rVV10 relaxation in VASP, 6 runs (97 to 100 atoms): 469 to 2,163 s each on 16 vCPUs (AMD EPYC, Intel Xeon).", "r²SCAN response to a field in VASP, 4 runs (98 to 100 atoms): 1,581 to 5,812 s each on 16 vCPUs (AMD EPYC, Intel Xeon).", "r²SCAN+rVV10 force constants in VASP, 4 runs (98 to 100 atoms): 1,235 to 1,887 s each on 16 vCPUs (AMD EPYC).", "r²SCAN+rVV10 elastic constants in VASP, 6 runs (97 to 100 atoms): 2,081 to 6,362 s each on 16 vCPUs (AMD EPYC).", "HSE06 levels in VASP, 4 runs (98 to 100 atoms): 406 to 781 s each on 16 vCPUs (AMD EPYC).", "r²SCAN optical spectrum in VASP, 4 runs (98 to 100 atoms): 1,144 to 1,512 s each on 16 vCPUs (AMD EPYC, Intel Xeon)."]}